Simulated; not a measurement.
{"formula": "Sr2ScOsO6", "space_group": "P2_1/c", "property": "orbital make-up of the electronic states", "method": {"name": "r²SCAN, with Löwdin's projections of the states", "program": "our DFT code", "known_error": "In our tests on 61 crystals, our DFT code and VASP agreed within 0.05 eV on a centre and 1 point on a share nine times in ten, but another choice of orbitals often changes a share by 10 to 60% of itself, and typically moves a centre by 0.1 eV, or by 0.3 for an early metal's d and 0.7 for a metal's p."}, "notes": ["Our DFT code projects the states on free atoms' orbitals, made orthogonal by Löwdin's method, and our own script averages over energy, so counts and shares are approximate.", "A shell's centre is the mean energy of the middle 80% of its filled states, over all its element's atoms, and its marks are the means around their 10% and 90% points. Its count includes its share of the bonds, so a formally empty shell has one too.", "What a shell has below the lowest energy that is counted, as in the 2s bands of N, O and F, is left out, so its count can be short.", "Energies are from the valence-band top, and states are counted down to −12 eV. A shell may have gaps between its marks, so its centre is a mean and needn't be a level. Weight in a distant band can pull a mark far out, and the centre too.", "The shares of the highest filled and the lowest empty state are means over any states that are degenerate with them. Those within 0.3 eV can differ, since a flatter band nearby can outweigh that state.", "The rest of the states lies in shells that aren't named, such as most elements' outer s, or in no orbital, as between the atoms. Most metals' empty p shells aren't projected on, so their neighbours' counts and shares take in part of that weight.", "The empty d shell of Sr is projected on for the shares, and not for the counts.", "The d shells of Sr and Sc are wide enough to take in part of the neighbours' states, so their weight in the filled states can be too high.", "These states are calculated without spin–orbit coupling, which would split Os 5d.", "The remaining notes are on the crystal's structure and ground state.", "The magnetic orders were compared without spin–orbit coupling, which is strong on Os, and can change which is lowest.", "r²SCAN can choose the wrong magnetic order, or give one to a crystal that really has none."], "caution": "The crystal's structure or ground state is in some doubt; see the notes after the results.", "values": {"filled_shells": {"Sc 3d": {"electrons_per_atom": 1.3, "centre_eV": -4.24, "lower_mark_eV": -6.5, "upper_mark_eV": -1.9}, "Os 5d": {"electrons_per_atom": 5.2, "centre_eV": -4.75, "lower_mark_eV": -6.7, "upper_mark_eV": -0.4}, "O 2p": {"electrons_per_atom": 5.1, "centre_eV": -3.77, "lower_mark_eV": -6.4, "upper_mark_eV": -1.9}}, "shares_within_0.3_eV_of_the_valence_band_top_percent": {"O 2p": 49, "Os 5d": 46, "Sr 4d": 3, "Sc 3d": 1, "the rest": 2}, "shares_within_0.3_eV_of_the_conduction_band_bottom_percent": {"Os 5d": 64, "O 2p": 17, "Sc 3d": 15, "Sr 4d": 4, "the rest": 2}, "shares_of_the_highest_filled_state_percent": {"O 2p": 51, "Os 5d": 46, "Sr 4d": 2, "the rest": 1}, "shares_of_the_lowest_empty_state_percent": {"Os 5d": 65, "Sc 3d": 18, "O 2p": 12, "Sr 4d": 4, "the rest": 1}}, "structure": {"cell": {"a": 5.665, "b": 5.646, "c": 9.781, "beta": 125.31}, "sites": [["Sr", "4e", 0.253, 0.0157, 0.7504], ["Sc", "2a", 0, 0, 0], ["Os", "2d", 0.5, 0, 0.5], ["O", "4e", 0.2079, 0.0055, 0.2575], ["O", "4e", 0.2611, 0.7202, 0.0258], ["O", "4e", 0.3064, 0.2343, 0.0258]], "relaxed_in": "r²SCAN", "starting_structure": "a calculated one from the Open Quantum Materials Database"}, "ground_state": {"method": "r²SCAN", "program": "our DFT code", "energy_above_hull_meV_per_atom": 0, "magnetic_order": "antiferromagnetic"}, "notes_on_the_results": {"notes": ["The remaining notes are on the crystal's structure and ground state.", "Without a U, the gap in r²SCAN of a compound with moments on an open d shell can be several times too narrow."]}, "run_times": {"this_property": ["Our DFT code, r²SCAN single point with density of states, 2 runs (20 atoms, 100 k-points, 700-point k-mesh for the density of states, spin-polarised): 3.4 to 4.0 min each on 16 vCPUs (Intel Xeon).", "Of these, the runs added for the analysis of the shells (methods run: r²SCAN) used 65 vCPU-minutes.", "Of these, the runs added for the analysis of the band edges (methods run: r²SCAN) used 54 vCPU-minutes.", "A calculation may also rest on runs that weren't added for it."]}}